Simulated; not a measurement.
{"formula": "CrPtGa", "space_group": "Cm", "property": "electric field gradients and quadrupole couplings", "method": {"name": "r²SCAN", "program": "dft", "known_error": "These runs use the DFT code's usual PAW data, as the ground state did."}, "notes": ["The gradients are for atoms at rest. Vzz is the tensor's principal value of largest size. A coupling is the size of eQVzz/h, for the isotope's tabulated quadrupole moment Q (Stone, IAEA, INDC(NDS)-0833, 2021). A site's number counts its element's sites in the structure's order.", "Spin–orbit coupling is left out, which can move the gradients at and beside Pt. In our tests it moved some heavy elements' by next to nothing, and Bi's in Bi₂Se₃ by over half.", "The gradients are those of the magnetic state, whose order, uneven filling of the orbitals or slight distortion can give a site a gradient or an asymmetry that the structure's symmetry forbids. Where it makes a site's atoms differ, the largest is given. An NQR line leaves out the hyperfine field of that order, which would split it.", "The remaining notes are on the crystal's structure and ground state.", "r²SCAN puts the magnetic metals Cr, Fe and Co too low in energy beside many of their compounds, so one that has been made can seem unstable, most of all where that element is among its competing phases.", "r²SCAN can give a metal moments that are too large, or that the real one lacks, and can choose the wrong order.", "r²SCAN's large moments on Cr made several metals' volumes over 5% too large in our tests."], "caution": "Some of these results are doubtful; see the notes after them.", "values": {"sites": {"Cr1": {"Vzz_1e21_V_per_m2": 2.5, "asymmetry": 0.13, "isotope": "53Cr", "quadrupole_coupling_size_MHz": 9.09, "highest_NQR_line_MHz": 4.56}, "Cr2": {"Vzz_1e21_V_per_m2": -2.3, "asymmetry": 0.06, "isotope": "53Cr", "quadrupole_coupling_size_MHz": 8.34, "highest_NQR_line_MHz": 4.17}, "Pt1": {"Vzz_1e21_V_per_m2": -13.0, "asymmetry": 0.87, "Vzz_axis": "at 76° to its shortest bond (to Ga)"}, "Pt2": {"Vzz_1e21_V_per_m2": 11.5, "asymmetry": 0.09, "Vzz_axis": "at 51° to its shortest bond (to Ga)"}, "Ga1": {"Vzz_1e21_V_per_m2": -2.08, "asymmetry": 0.23, "isotope": "69Ga", "quadrupole_coupling_size_MHz": 8.59, "highest_NQR_line_MHz": 4.33}, "Ga2": {"Vzz_1e21_V_per_m2": 5.73, "asymmetry": 0.03, "isotope": "69Ga", "quadrupole_coupling_size_MHz": 23.7, "highest_NQR_line_MHz": 11.8}}}, "structure": {"cell": {"a": 8.408, "b": 3.877, "c": 5.515, "beta": 103.09}, "sites": [["Cr", "2a", 0, 0, 0], ["Cr", "2a", 0.323, 0, 0.1548], ["Pt", "2a", 0.3501, 0, 0.672], ["Pt", "2a", 0.655, 0, 0.3348], ["Ga", "2a", 0.674, 0, 0.8311], ["Ga", "2a", 0.9855, 0, 0.474]], "relaxed_in": "r²SCAN", "starting_structure": "a calculated one from the Alexandria database"}, "ground_state": {"method": "r²SCAN", "program": "dft", "energy_above_hull_meV_per_atom": 112, "magnetic_order": "ferrimagnetic"}, "notes_on_the_results": {"notes": ["By Löwdin's projections in the DFT code, Pt1's d orbitals hold 8.97 electrons, and dxy + dx²−y² − (dxz + dyz)/2 − dz² is −0.02, with z along the axis of Vzz; Pt2's d orbitals hold 9.03 electrons, and dxy + dx²−y² − (dxz + dyz)/2 − dz² is −0.02, with z along the axis of Vzz. These counts move charge from anions to cations, so they compare only between sites with like neighbours, and to about 0.03 electron. A positive imbalance makes Vzz more positive, but uneven p orbitals, which aren't counted, often outweigh it.", "The gradient at Pt1 and Pt2 is what is left of large parts that cancel.", "At Cr1, Cr2, Ga1 and Ga2, a coarser mesh of k-points may change the gradient by up to a quarter, or by 0.04 × 10²¹ V/m² where it is small.", "We haven't compared a gradient at Pt1 and Pt2 with measurement, so the known error doesn't cover it.", "Where the asymmetry is near 1, Vzz's sign and axis say little.", "The remaining notes are on the crystal's structure and ground state.", "The crystal lies 112 meV per atom above another structure of this formula, one built by analogy with a form of MnPtGa, in space group P6_3/mmc."]}, "run_times": {"this_property": ["r²SCAN single point with electric field gradients (6 atoms, 4,500 k-points, spin-polarised): 5.0 min on 16 vCPUs (Intel Xeon).", "r²SCAN single point with electric field gradients on a coarser k-mesh as a check (6 atoms, 2,160 k-points, spin-polarised): 2.3 min on 16 vCPUs (Intel Xeon).", "r²SCAN single point (6 atoms, 1,152 k-points, spin-polarised): 75 s on 16 vCPUs (Intel Xeon).", "Together these used 2.3 vCPU-hours."]}}